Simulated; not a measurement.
{"material": "amorphous Si₇₆Mg₂₄ oxide", "nominal_atomic_percent": {"Mg": 8.7, "O": 63.77, "Si": 27.54}, "how_its_cells_were_made": "The learned potential PET-MAD-S 1.6 cooled 6 melts of about 101 atoms (starting temperature 4000 to 4500 K) at 88 to 99 K/ps, with its pressure corrected to DFT's, to 45% of their starting temperature, and then to 300 K in a few ps. VASP, in r²SCAN+rVV10 without spin, then relaxed each glass's atoms and volume at 0 K. Springs kept the hot anions from pairing. So fast a quench leaves more disorder than a real glass has, and the composition may really crystallise or unmix.", "cells": 6, "density": {"method": "The volume that VASP's r²SCAN+rVV10 gave after the learned potential's quench.", "known_error": "It was 4% from the measured density (root mean square) in 45 oxide glasses and dense films.", "g_per_cm3": 2.38}, "thermal_conductivity": {"method": "Calculated by the harmonic theory of Allen and Feldman, in r²SCAN+rVV10 without spin, by our plane-wave PAW DFT code. That relaxed each cell's atoms again at its volume, to 0.003 eV/Å, and found its force constants by perturbation theory, at 500 eV and Γ. They were interpolated to 4×4×4 wavevectors, with the long-ranged forces of the Born charges. A mode's diffusivity sums its couplings to the others by the heat flux, and we gave that sum's delta function a Gaussian's standard deviation of 1.4 to 1.5 meV, which is four spacings of the lower half of the modes. The modes have Bose–Einstein statistics, and the structure is frozen at every temperature. Anharmonicity, the long free paths of sound waves, any electrons' heat and a film's interfaces are left out.", "known_error": "It usually reads low, and it failed its check on films. For about 55 bulk oxide glasses at room temperature, it gave a median 0.8 of the measured value, and 0.65 to 1.1 for eight in ten. About a quarter of those were measured as diffusivities, which we multiplied by our own heat capacities. For 19 oxide and nitride films the median was 0.8 too, but that range was 0.5 to 1.6, and it predicted the changes between one laboratory's films no better than assuming none. In–Zn and In–Ga–Zn oxides read 0.45 to 0.75, and no oxide of Hf or Zr could be checked. Other temperatures are nearly unchecked, and the cold values can be much lower still, as Si₃N₄'s was at 100 K.", "numerical_tests": "In tests on three to fourteen oxide cells each, other k-points, a higher cutoff or HSE06 moved the value at 300 K by under 2%. Twice the atoms moved Al₂O₃'s by 2%, and SiO₂'s by −1 ± 8%. VASP's force constants, with our own sum, agreed within 3% in two cells.", "at_300_k_w_per_m_k": 0.941, "its_standard_error_over_the_cells": 0.03, "by_cell_at_300_k_w_per_m_k": {"1": 0.964, "2": 0.945, "3": 0.96, "4": 0.827, "5": 1.05, "6": 0.898}, "thermal_diffusivity_at_300_k_mm2_per_s": 0.516, "by_temperature_w_per_m_k": {"100 K": 0.46, "150 K": 0.649, "200 K": 0.78, "250 K": 0.873, "300 K": 0.941, "400 K": 1.03, "500 K": 1.09, "600 K": 1.13}}, "minimum_thermal_conductivity": {"method": "Cahill and Pohl's formula, for comparison, with the speeds of sound from Voigt's averages of VASP's r²SCAN+rVV10 elastic constants. For those a learned potential proposed how the ions follow a strain.", "known_error": "For about 75 oxides and nitrides, the value at 300 K was a median 1.0 times the measured one, and 0.7 to 1.6 for eight in ten. Such cells' Young's moduli average about a fifth under the measured ones, so the speeds are probably a tenth low.", "longitudinal_and_transverse_speeds_km_per_s": [6.12, 3.53], "at_300_k_w_per_m_k": 1.1, "at_high_temperature_w_per_m_k": 1.3}, "thermodynamics": {"method": "Our harmonic sums over the same r²SCAN+rVV10 modes of our DFT code, at constant volume.", "known_error": "They weren't checked against measurements. They leave out anharmonicity, expansion, the glass transition and the configurational entropy.", "heat_capacity_j_per_g_k": {"100 K": 0.272, "150 K": 0.433, "200 K": 0.566, "250 K": 0.676, "300 K": 0.766, "400 K": 0.902, "500 K": 0.993, "600 K": 1.05}, "vibrational_entropy_at_300_k_j_per_k_and_mole_of_atoms": 14.6, "zero_point_energy_mev_per_atom": 98.9}, "vibrations": {"method": "Our sums over the same harmonic r²SCAN+rVV10 modes and Allen–Feldman diffusivities of our DFT code, with the cells pooled. A participation ratio is 1 where all atoms share a mode's energy equally.", "known_error": "They weren't checked against measurements. In four cells of various glasses, VASP's wavenumbers agreed within about 5 cm⁻¹ (root mean square). So small a cell describes the lowest band poorly, and overstates a localised mode's participation ratio.", "columns": ["per cent of the modes", "their mean diffusivity in mm²/s", "per cent of the conductivity at 300 K", "their mean participation ratio at Γ", "per cent of the infrared intensity at Γ, by the Born charges of every cell"], "by_wavenumber_per_cm": {"0 to 100": [5.6, 0.948, 16.4, 0.47, 0.2], "100 to 200": [12.4, 0.74, 27.7, 0.48, 1.0], "200 to 300": [13.0, 0.587, 21.4, 0.45, 2.3], "300 to 400": [13.4, 0.452, 15.2, 0.48, 5.1], "400 to 500": [12.3, 0.357, 9.6, 0.46, 10.8], "500 to 600": [7.5, 0.286, 4.0, 0.36, 6.1], "600 to 700": [4.8, 0.263, 1.9, 0.34, 3.1], "700 to 800": [5.8, 0.229, 1.6, 0.27, 4.5], "800 to 900": [4.8, 0.117, 0.5, 0.17, 6.6], "900 to 1000": [4.4, 0.092, 0.3, 0.1, 15.9], "1000 to 1100": [8.1, 0.182, 0.8, 0.19, 28.5], "1100 to 1200": [6.4, 0.26, 0.7, 0.18, 13.4], "1200 to 1300": [1.5, 0.232, 0.1, 0.08, 2.6]}}, "dielectric_response": {"method": "Perturbation theory in r²SCAN+rVV10 by our DFT code, on a shifted 2×2×2 mesh, with the ions' part from the harmonic modes at Γ. One soft mode can dominate that part in a cell, so these are medians over every cell.", "known_error": "These weren't themselves checked against measurements. In 356 oxide cells both constants were a median 2% above those of a method in VASP, whose static constant erred by about 25% against measured oxides. That one was 1.6 to 1.8 times too high for five of nine films with much La or Zr, and only 0.4 to 0.6 of the four highest measured constants, those of Nb₂O₅, SrTa₂O₆, LaLuO₃ and a bismuth borate.", "electronic_dielectric_constant": 2.28, "static_dielectric_constant": 4.77, "mean_born_charges_e": {"Mg": 1.98, "O": -1.63, "Si": 3.15}}, "run_times": ["r²SCAN+rVV10 relaxation, perturbation theory with a field and Allen–Feldman sums in our DFT code, 6 runs (99 to 102 atoms): 376 to 534 s each on 16 vCPUs (AMD EPYC)."]}